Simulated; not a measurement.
{"formula": "Nb2O5", "space_group": "C2/c", "property": "point defect", "of": {"defect": "W on Nb's site"}, "method": {"name": "r²SCAN supercell at one k-point, searched from several starting structures in PBEsol, relaxed in VASP, given its energies by single points in our DFT code, corrected for its size, and set against HSE06's band edges, with VASP's changes of energy in a larger supercell of 168 atoms", "program": "VASP 6.6.1 for the supercells' structures, with our DFT code for their energies, our DFT code for the band edges and the permittivity, and pydefect 0.10.1 for the correction", "known_error": "Twenty donors' levels were 0.15 eV from measured ones on average, but the seven deeper than 0.1 eV were 0.4 off and the worst 1.4; formation energies were 0.5 eV off for Schottky and Frenkel pairs, nearly all in halides, and a like calculation of neutral oxygen vacancies was 0.8 eV off; those tests had no larger supercell. All those tests but the oxygen vacancies' had VASP's energies for the supercells, and not our DFT code's. The cells weren't relaxed again in our DFT code, which would usually change the energies only slightly."}, "notes": ["Charges from +1 to −1 were calculated, in a supercell of 70 atoms whose images lie 9.7 Å apart. There, at one mean-value k-point, away from Γ, VASP relaxed 18 defect structures with PBEsol, and then, with r²SCAN, the best at each charge that the defect held. A relaxation stops, often at its first step in the second functional, once it is predicted to gain under 4 meV more in the first or 8 meV in the second, and that gain is counted. One that runs out of steps may have up to 50 meV left. The size correction (after Kumagai and Oba) uses a static permittivity of 17 to 58 by axis.", "Where W has a partly filled d or f shell, its levels are less sure, since r²SCAN misplaces such a shell.", "Only the nearest neighbours are listed, so longer bonds may be left out. In such a compound of Nb, HSE06's gap may be too wide as well as too narrow, and the levels' depths err with it. The edges' error also passes into the formation energies of charged states, and of those with a shallow or localised carrier.", "The remaining notes are on the crystal's structure and ground state.", "In a wide-gap oxide of Ti, V, Nb, Ta, Mo or W, the gap in r²SCAN is typically 0 to 15% below the measured edge of absorption, by our tests."], "caution": "Some of these results are doubtful; see the notes after them.", "structure": {"cell": {"a": 12.795, "b": 4.893, "c": 5.579, "beta": 104.56}, "sites": [["Nb", "8f", 0.1403, 0.2423, 0.251], ["O", "4e", 0, 0.1058, 0.25], ["O", "8f", 0.1099, 0.4453, 0.9733], ["O", "8f", 0.2055, 0.07, 0.6281]], "relaxed_in": "r²SCAN", "starting_structure": "a measured one from the Crystallography Open Database"}, "values": {"host_band_gap_eV": 4.07, "stable_charges": [1, 0], "further_charges_may_be_stable": true, "transition_levels": [{"charges": "+1/0", "above_valence_band_eV": null, "below_conduction_band_eV": null}], "formation_energy_with_fermi_level_at_valence_band_top_eV": {"+1": -3.07, "0": null}, "formation_energy_with_fermi_level_in_mid_gap_eV": -1.03, "growth_for_these_energies": {"favours_the_defect": "most", "chemical_potentials_from_elements_at_0_K_eV": {"W": -0.04, "Nb": -2.12}, "in_equilibrium_with": ["solid Nb₉WO₂₅ (structure by analogy)"]}, "unpaired_electrons": {"+1": 0, "0": 1}}, "ground_state": {"method": "r²SCAN", "program": "our DFT code", "energy_above_hull_meV_per_atom": 0, "magnetic_order": "none"}, "notes_on_the_results": {"notes": ["Aligned by the mean electrostatic potential, HSE06's valence-band top lies 0.70 eV below r²SCAN's, and its conduction-band bottom 0.35 eV above r²SCAN's, whose gap is 3.02 eV with the supercell's settings. Unless it is said below, a deep level stays put while those edges move, so its depth changes by that edge's shift.", "The formation energies and levels are from single points in our DFT code with r²SCAN, at the same k-point, on the structures that VASP relaxed: the perfect cell's and the defect's at charges of +1, 0 and −1, and also as the trapped electron distorts it. The elements' energies are our DFT code's too, as the chemical potentials are. The structures, the spins, the orbitals that decide which states count, the changes in the larger supercell and the relaxation that follows a capture are VASP's. So are r²SCAN's own gap and band edges above.", "With r²SCAN, VASP also relaxed the states that are stable or nearly so in a larger supercell, of 168 atoms whose images lie 12.8 Å apart, and corrected them likewise. That changed their energies by +0.02 eV at +1 and −0.04 eV at 0 with the electron trapped. The results include those changes, while the structures, the relaxation that follows a capture and any other state's energy are the first cell's. Counting from the valence-band top, the first cell alone gave (+1/0) at 3.65 eV. Not all of that is settled.", "It isn't known whether the defect can turn negative.", "At a charge of +1, it has 6 O at 1.76 to 2.13 Å, where Nb had 6 O at 1.80 to 2.22 Å. At a charge of 0 the defect has the localised electron. 50% of its orbital is on one W, with 15% in all on two Nb nearby. The W's 6 bonds to O, of 1.76 to 2.13 Å, change by between −0.02 and +0.09 Å.", "The following capture's numbers are only for information, and aren't settled, since the energy of one of its two charges isn't. At a charge of 0 the defect can capture a hole from the valence-band top, which frees 3.60 eV. The atoms then move, by 1.3 amu^½ Å in mass-weighted distance, and give 0.60 eV to phonons, so the emission peaks at 3.00 eV. Of that relaxation, 0.29 eV is the correction for the cell's size, mostly for the ions' polarisation beyond it. The motion and its forces are only those within the cell. By the forces that set off that motion, the phonons' mean energy is 86 meV, and so the Huang–Rhys factor is 7.0. That makes the band 0.53 eV wide at half its height in the cold, and 0.55 eV at 300 K. The two states' parabolas cross 3.8 eV up, which is the classical barrier to capture without light. Any error in HSE06's gap passes into these energies.", "At a charge of 0 the electron is loosely trapped. In our tests such ones came out up to 1.1 eV deeper than in HSE06, so that charge's energy and levels aren't settled.", "These numbers aren't settled, and are only for information. With the Fermi level at the valence-band top, the formation energy came out at 0.53 eV at a charge of 0. A localised carrier's energy is from an orbital of the distorted cell without it, and moves with its band edge from r²SCAN to HSE06. Counted from the valence-band top, the runs put the level (+1/0) at 3.60 eV.", "O₂ is taken as no richer than at 1000 K and 1 bar, and all else is at 0 K. With the Fermi level less than 3.07 eV above the valence-band top its energy is below zero, so it would form until it had pushed the Fermi level back."]}, "run_times": {"this_property": ["Our DFT code, r²SCAN single point, 6 runs: from 4 s (14 atoms, 60 k-points) to 47 s (70 atoms, 1 k-point, spin-polarised) on 4 vCPUs, summing to 2.2 min.", "Our DFT code, HSE06 single point with band energies (14 atoms, 36 k-points, bands at 7 k-points): 54 s on 16 vCPUs (AMD EPYC).", "Our DFT code, r²SCAN single point with band energies, 2 runs (14 atoms, 120 k-points): 5 s (bands at 4 k-points) and 21 s (bands at 15 k-points) on 4 vCPUs.", "Our DFT code, r²SCAN DFPT Γ-point phonons, permittivity and Born charges with their ground state (14 atoms, 60 k-points, 60-point k-mesh for the density and further k-points of its own for the field's response): 16 s on 16 vCPUs (AMD EPYC).", "pydefect, finite-size charge corrections, 27 runs: 2 to 3 s each on 4 vCPUs, summing to 61 s.", "Its runs, timed or not, include those on the perfect crystal, and any on an element, but not those behind its hull of competing phases."]}}